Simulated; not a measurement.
{"material": "amorphous In₂O₃", "defect": "holes trapped by the film itself, singly and as a closed-shell pair", "method": "These results are calculated by density functional theory, in the hybrid HSE06 unless a key names another functional. The film is modelled by 6 periodic cells, with no surface, which were chosen from 8 for a low energy and a wide gap. First the learned potential PET-MAD-S 1.6 quenched them from the melt at about 60 K/ps, with springs to keep hot anions from pairing. r²SCAN then aged each by keeping whichever of over 100 local disturbances lowered it, and r²SCAN+rVV10 relaxed it to zero stress. Plain r²SCAN then relaxed its atoms once more. Each site is one cell, with the deepest trap that was found in it at each charge. A pair can lie elsewhere than a single carrier, or switch several bonds, so U needn't be one trap's. Our plane-wave PAW DFT code relaxed each charge at fixed volume and spin, first in r²SCAN (500 eV) from distorted starts and from the neighbouring charges' structures, and then in HSE06 (450 eV) from the best of those, at the k-point (¼, ¼, ¼), with Γ too for the band edges. Spin–orbit coupling and zero-point motion are left out. Charged cells have Kumagai and Oba's correction, and vertical levels that of Gake et al., both in our own code, with the film's dielectric constants from perturbation theory in r²SCAN, at Γ in one to three of its cells.", "known_error": "In our tests, mostly on vacancies, H and main-group guests in oxides and nitrides, a site's thermodynamic level in HSE06 moved by 0.05 eV in VASP at the same structures (root mean square), by 0.2 in a cell four times as large, and by 0.2 with 60% more starts, which moved a mean of six sites by 0.1. Most hardly moved, and a few by 1 eV or more. Those starts moved HSE06's vertical levels by 0.4 eV, and formation energies in both HSE06 and r²SCAN by 0.2, apart from two sites in Si₃N₄. Where we compared them, HSE06's gaps of such cells lay from about 1.5 eV under measured ones (SiO₂ and AlN) to about 1 over (Nb₂O₅), so whether a level near an edge is in a real film's gap isn't settled.", "check_against_measurements": "In HSE06, eleven vertical levels in amorphous oxides were 0.9 eV from measured absorption, photoemission and detrapping energies (root mean square), which misses our bar of 0.6, though an absorption also has the attraction that these leave out. The error in a change was 1.2 eV, against 2.1 for predicting none. HSE06's thermodynamic levels in two silicate glasses failed against redox potentials in melts: under 80% of pairs were in order, and changes were worse than predicting none. A melt compensates each charge and these cells don't, and the errors follow the defect's charge, by about 1 eV for each unit.", "definitions": "A level is the Fermi level at which two relaxed charges are equal in energy, whatever barrier lies between them. A vertical level keeps the atoms of its first charge, and has no attraction between electron and hole. Each method's edges are its own highest filled and lowest empty levels of the same cell with nothing added. They can be tail states, and they and the film's own traps can lie on the miscoordinated atoms that a fast quench leaves. U is the level at which a charge gains an electron less that at which it loses one. A carrier counts as spread if under about half of it lies in a sphere of 15 atoms' volume. So small a cell can't hold a shallow, hydrogen-like state. A state with no unpaired electron is spin-restricted. Each method has its own state of each charge, which is the lowest that it found, except that one with a spread carrier has to be 0.7 eV lower to count. Charges that weren't tried can be lower, as the film itself can trap further carriers. A bond is any contact within 0.45 Å of the covalent radii's sum that no third atom bridges at over 80°.", "charges_tried": ["+2", "+1", "0"], "sites": 6, "levels": [{"charges": "+2/+1", "above_valence_edge_in_hse06_ev": {"mean": 1.71, "standard_deviation": 0.51, "sites": 6}, "below_conduction_edge_in_hse06_ev": {"mean": 0.41, "standard_deviation": 0.47, "sites": 6}, "above_valence_edge_by_site_in_hse06_ev": [1.68, 1.4, 1.69, 2.63, 1.74, 1.1], "above_valence_edge_in_r2scan_ev": {"mean": 0.64, "standard_deviation": 0.49, "sites": 6}, "notes_on_hse06": ["At 1 of the 6 sites it lies above the conduction edge, so charge +1 is at best metastable."]}, {"charges": "+1/0", "above_valence_edge_in_hse06_ev": {"mean": 0.68, "standard_deviation": 0.09, "sites": 6}, "below_conduction_edge_in_hse06_ev": {"mean": 1.44, "standard_deviation": 0.17, "sites": 6}, "above_valence_edge_by_site_in_hse06_ev": [0.72, 0.64, 0.76, 0.68, 0.52, 0.76], "above_valence_edge_in_r2scan_ev": {"mean": 0.04, "standard_deviation": 0.07, "sites": 6}}, {"charges": "+2/0", "above_valence_edge_in_hse06_ev": {"mean": 1.19, "standard_deviation": 0.25, "sites": 6}, "below_conduction_edge_in_hse06_ev": {"mean": 0.93, "standard_deviation": 0.23, "sites": 6}, "above_valence_edge_by_site_in_hse06_ev": [1.2, 1.02, 1.23, 1.66, 1.13, 0.93], "above_valence_edge_in_r2scan_ev": {"mean": 0.34, "standard_deviation": 0.24, "sites": 6}}], "vertical_levels": [{"from_charge": "+1", "to_charge": "+2", "above_valence_edge_in_hse06_ev": {"mean": -0.46, "sites": 1}, "below_conduction_edge_in_hse06_ev": {"mean": 2.66, "sites": 1}, "above_valence_edge_by_site_in_hse06_ev": [null, null, -0.46, null, null, null], "notes_on_hse06": ["At 5 of the 6 sites there is no value, as a carrier lay away from the defect, the orbital nearest the gap wasn't the defect's, the changed state wasn't found on it, or a calculation failed. The mean leaves such sites out.", "At 1 of the 6 sites it lies within the valence band."]}, {"from_charge": "+1", "to_charge": "0", "above_valence_edge_in_hse06_ev": {"mean": 2.17, "standard_deviation": 0.26, "sites": 6}, "below_conduction_edge_in_hse06_ev": {"mean": -0.05, "standard_deviation": 0.31, "sites": 6}, "above_valence_edge_by_site_in_hse06_ev": [2.19, 2.01, 2.51, 2.12, 1.8, 2.4], "notes_on_hse06": ["At 3 of the 6 sites it lies within the conduction band."]}], "u_by_charge_in_hse06_ev": {"+1": {"mean": -1.03, "standard_deviation": 0.54, "sites": 6}}, "states_in_hse06": [{"charge": "+2", "sites_by_where_its_carriers_lie": {"bound": 6}, "sites_where_it_is_the_lowest_of_the_charges_tried_somewhere_in_the_gap": 6, "sites_by_unpaired_electrons": {"0": 6}, "sites_with_a_new_bond_between_anions": {"O–O": 6}}, {"charge": "+1", "sites_by_where_its_carriers_lie": {"bound": 6}, "sites_where_it_is_the_lowest_of_the_charges_tried_somewhere_in_the_gap": 0, "sites_by_unpaired_electrons": {"1": 6}, "sites_by_element_with_most_spin": {"O": 6}}, {"charge": "0", "sites_where_it_is_the_lowest_of_the_charges_tried_somewhere_in_the_gap": 6, "sites_by_unpaired_electrons": {"0": 6}}], "film": {"cells": 6, "atoms_in_a_cell": {"In": 42, "O": 63}, "atoms_of_all_its_cells_by_number_of_bonds_in_r2scan": {"In": {"4": 3, "5": 90, "6": 153, "7": 6}, "O": {"3": 90, "4": 288}}, "density_in_r2scan_rvv10_g_per_cm3": 7.04, "static_dielectric_constant_in_r2scan": 15.31, "electronic_dielectric_constant_in_r2scan": 4.63, "gap_in_hse06_ev": 2.12, "gap_in_r2scan_ev": 1.12}, "run_times": ["a batch of r²SCAN relaxations in our DFT code, 63 runs (105 atoms): 16 to 791 s each on 16 vCPUs (AMD EPYC).", "a batch of r²SCAN single points in our DFT code, 6 runs (105 atoms): 11 to 14 s each on 16 vCPUs (AMD EPYC).", "a batch of HSE06 relaxations in our DFT code, 38 runs (105 atoms): 96 to 4,028 s each on 16 vCPUs (AMD EPYC, Intel Xeon).", "a batch of HSE06 single points in our DFT code, 12 runs (105 atoms): 35 to 422 s each on 16 vCPUs (AMD EPYC)."]}